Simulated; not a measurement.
{"formula": "Bi2S3", "space_group": "C2/m", "property": "orbital make-up of the electronic states", "method": {"name": "r²SCAN+rVV10, with Löwdin's projections of the states", "program": "our DFT code", "known_error": "In our tests on 61 crystals, our DFT code and VASP agreed within 0.05 eV on a centre and 1 point on a share nine times in ten, but another choice of orbitals often changes a share by 10 to 60% of itself, and typically moves a centre by 0.1 eV, or by 0.3 for an early metal's d and 0.7 for a metal's p."}, "notes": ["Our DFT code projects the states on free atoms' orbitals, made orthogonal by Löwdin's method, and our own script averages over energy, so counts and shares are approximate.", "A shell's centre is the mean energy of the middle 80% of its filled states, over all its element's atoms, and its marks are the means around their 10% and 90% points. Its count includes its share of the bonds, so a formally empty shell has one too.", "Energies are from the valence-band top, and states are counted down to −17 eV. A shell may have gaps between its marks, so its centre is a mean and needn't be a level. Weight in a distant band can pull a mark far out, and the centre too.", "The shares of the highest filled and the lowest empty state are means over any states that are degenerate with them. Those within 0.3 eV can differ, since a flatter band nearby can outweigh that state.", "The rest of the states lies in shells that aren't named, such as most elements' outer s, or in no orbital, as between the atoms.", "These states are calculated without spin–orbit coupling, which would split Bi 6p.", "The remaining notes are on the crystal's structure and ground state.", "Without spin–orbit coupling, the gap in r²SCAN+rVV10 of a compound of Pb, Bi or Po can be far wider than the real one, as it is in PbTe and Bi₂Te₃.", "With spin–orbit coupling a gap in r²SCAN+rVV10 is usually too narrow, so it needn't be nearer the real one than the gap without."], "caution": "The crystal's structure or ground state is in some doubt; see the notes after the results.", "structure": {"cell": {"a": 14.518, "b": 3.976, "c": 9.397, "beta": 95.62}, "sites": [["Bi", "4i", 0.1207, 0, 0.4892], ["Bi", "4i", 0.3171, 0, 0.8707], ["S", "4i", 0.135, 0, 0.9416], ["S", "4i", 0.2623, 0, 0.3412], ["S", "4i", 0.4606, 0, 0.6766]], "relaxed_in": "r²SCAN+rVV10", "starting_structure": "a guess, made by putting other elements into a known structure and scaling its cell"}, "values": {"filled_shells": {"Bi 6s": {"electrons_per_atom": 1.9, "centre_eV": -9.94, "lower_mark_eV": -13.6, "upper_mark_eV": -3.1}, "Bi 6p": {"electrons_per_atom": 2.2, "centre_eV": null, "lower_mark_eV": null, "upper_mark_eV": -1.7}, "S 3p": {"electrons_per_atom": 4.6, "centre_eV": -2.13, "lower_mark_eV": -4.9, "upper_mark_eV": -0.5}}, "shares_within_0.3_eV_of_the_valence_band_top_percent": {"S 3p": 83, "Bi 6s": 12, "Bi 6p": 3, "the rest": 2}, "shares_within_0.3_eV_of_the_conduction_band_bottom_percent": {"Bi 6p": 65, "S 3p": 17, "Bi 6s": 3, "the rest": 15}, "shares_of_the_highest_filled_state_percent": {"S 3p": 84, "Bi 6s": 11, "Bi 6p": 3, "the rest": 2}, "shares_of_the_lowest_empty_state_percent": {"Bi 6p": 67, "S 3p": 11, "Bi 6s": 2, "the rest": 20}}, "ground_state": {"method": "r²SCAN+rVV10", "program": "our DFT code", "energy_above_hull_meV_per_atom": 60, "magnetic_order": "none"}, "notes_on_the_results": {"notes": ["Part of Bi 6p lies far down, among the s bands, which pull its lower mark down to −12.2 eV, and can pull its centre too, which comes out at −4.14 eV, so neither is given as a value.", "The remaining notes are on the crystal's structure and ground state.", "The crystal's relaxation moved far from the starting structure.", "The crystal lies 60 meV per atom above another structure of this formula, a measured one (COD 9003474) in space group Pnma."]}, "run_times": {"this_property": ["Our DFT code, r²SCAN+rVV10 single point with density of states (10 atoms, 147 k-points, 1,350-point k-mesh for the density of states): 42 s on 16 vCPUs (AMD EPYC)."]}}